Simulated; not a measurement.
{"formula": "La2FeIrSi4", "space_group": "Amm2", "property": "Bader charges", "method": {"name": "r²SCAN, with Bader's analysis of the density", "program": "our DFT code", "known_error": "In our tests on over 100 crystals, our DFT code's and VASP's mean charges of an element differed by 0.01 e in the median, and by about 0.3 e at most, in perchlorates, where our DFT code's match a calculation with all the electrons."}, "notes": ["Sites are numbered by element in the order of the structure's list, and are given only where an element's atoms differ by 0.05 e or more.", "A Bader charge is not an oxidation state: in a salt it's usually smaller, and in an alloy it also counts how the atoms share the space.", "Our own script averages the atoms' charges, and gives any maximum of the density on a bond between two like atoms of a non-metal or metalloid to those atoms.", "Electrons between the atoms, as in an electride, count as an atom's unless the density has a maximum there.", "The values leave out spin–orbit coupling.", "The remaining notes are on the crystal's structure and ground state.", "r²SCAN puts the magnetic metals Cr, Fe and Co too low in energy beside many of their compounds, so one that has been made can seem unstable, most of all where that element is among its competing phases."], "caution": "The crystal's structure or ground state is in some doubt; see the notes after the results.", "values": {"mean_charges_e": {"La": 1.47, "Fe": -0.06, "Ir": -1.89, "Si": -0.25}, "charges_of_unlike_sites_e": {"Si1": -0.83, "Si2": 0.38, "Si3": 0.27, "Si4": -0.8}, "mean_basin_volumes_Å3": {"La": 20.9, "Fe": 13.5, "Ir": 23.3, "Si": 17.7}}, "structure": {"cell": {"a": 4.078, "b": 4.237, "c": 17.31}, "sites": [["La", "2a", 0, 0, 0], ["La", "2b", 0.5, 0, 0.2067], ["Fe", "2a", 0, 0, 0.3521], ["Ir", "2b", 0.5, 0, 0.8535], ["Si", "2a", 0, 0, 0.6395], ["Si", "2a", 0, 0, 0.786], ["Si", "2b", 0.5, 0, 0.4184], ["Si", "2b", 0.5, 0, 0.5652]], "relaxed_in": "r²SCAN", "starting_structure": "a calculated one from the Open Quantum Materials Database"}, "ground_state": {"method": "r²SCAN", "program": "our DFT code", "energy_above_hull_meV_per_atom": 30, "magnetic_order": "antiferromagnetic"}, "notes_on_the_results": {"notes": ["The remaining notes are on the crystal's structure and ground state.", "Only some starts reach its moments, and DFT often gives such a metal moments that the real one lacks, so this one's may not be real."]}, "run_times": {"this_property": ["Our DFT code, r²SCAN single point with Bader charges (16 atoms, 288 k-points, spin-polarised): 1.8 min on 16 vCPUs (AMD EPYC)."]}}